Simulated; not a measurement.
{"formula": "K3Na3MgBr8", "space_group": "R-3m", "property": "Bader charges", "method": {"name": "r²SCAN+rVV10, with Bader's analysis of the density", "program": "our DFT code", "known_error": "In our tests on over 100 crystals, our DFT code's and VASP's mean charges of an element differed by 0.01 e in the median, and by about 0.3 e at most, in perchlorates, where our DFT code's match a calculation with all the electrons."}, "notes": ["A Bader charge is not an oxidation state: in a salt it's usually smaller, and in an alloy it also counts how the atoms share the space.", "Our own script averages the atoms' charges, and gives any maximum of the density on a bond between two like atoms of a non-metal or metalloid to those atoms.", "The remaining notes are on the crystal's structure and ground state.", "The gap of a halide in r²SCAN+rVV10 is typically 25 to 35% too narrow, by our tests."], "structure": {"cell": {"a": 8.495, "c": 22.327}, "sites": [["K", "9d", 0.5, 0, 0.5], ["Na", "9e", 0.5, 0, 0], ["Mg", "3a", 0, 0, 0], ["Br", "6c", 0, 0, 0.2595], ["Br", "18h", 0.1531, 0.8469, 0.0683]], "relaxed_in": "r²SCAN+rVV10", "starting_structure": "a calculated one from the Alexandria database"}, "values": {"mean_charges_e": {"K": 0.83, "Na": 0.88, "Mg": 1.72, "Br": -0.86}, "mean_basin_volumes_Å3": {"K": 21.5, "Na": 9.8, "Mg": 6.2, "Br": 42.7}}, "ground_state": {"method": "r²SCAN+rVV10", "program": "our DFT code", "energy_above_hull_meV_per_atom": 24, "magnetic_order": "none"}, "notes_on_the_results": {"notes": ["The basins leave out 5% of the cell, where the density is under 0.001 electrons per bohr³."]}, "run_times": {"this_property": ["Our DFT code, r²SCAN+rVV10 single point with Bader charges (15 atoms, 108 k-points): 45 s on 4 vCPUs (Intel Xeon)."]}}